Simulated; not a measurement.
{"formula": "YTh2P3", "space_group": "Immm", "property": "Bader charges", "method": {"name": "r²SCAN, with Bader's analysis of the density", "program": "our DFT code", "known_error": "In our tests on over 100 crystals, our DFT code's and VASP's mean charges of an element differed by 0.01 e in the median, and by about 0.3 e at most, in perchlorates, where our DFT code's match a calculation with all the electrons."}, "notes": ["A Bader charge is not an oxidation state: in a salt it's usually smaller, and in an alloy it also counts how the atoms share the space.", "Our own script averages the atoms' charges, and gives any maximum of the density on a bond between two like atoms of a non-metal or metalloid to those atoms.", "Electrons between the atoms, as in an electride, count as an atom's unless the density has a maximum there.", "The values leave out spin–orbit coupling."], "values": {"mean_charges_e": {"Y": 1.8, "Th": 1.93, "P": -1.89}, "mean_basin_volumes_Å3": {"Y": 15.7, "Th": 22.5, "P": 28.9}}, "structure": {"cell": {"a": 4.107, "b": 5.82, "c": 12.326}, "sites": [["Y", "2a", 0, 0, 0], ["Th", "4i", 0, 0, 0.3336], ["P", "2d", 0.5, 0, 0.5], ["P", "4j", 0.5, 0, 0.1631]], "relaxed_in": "r²SCAN", "starting_structure": "a calculated one from the Alexandria database"}, "ground_state": {"method": "r²SCAN", "program": "our DFT code", "energy_above_hull_meV_per_atom": 11, "magnetic_order": "none"}, "run_times": {"this_property": ["Our DFT code, r²SCAN single point with Bader charges (6 atoms, 576 k-points): 26 s on 4 vCPUs (Intel Xeon)."]}}